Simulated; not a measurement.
{"formula": "VNiP", "space_group": "Pnma", "property": "magnetic ground state among collinear orders", "method": {"name": "r²SCAN", "program": "dft", "known_error": "On metals of V to Ni other than oxides and halides in our tests, it told rightly whether a magnet has a net moment or is an antiferromagnet in 82 of 96, made strong magnets' net moments 14% too large on average, and gave moments to 13 of 22 that have no magnetic order."}, "notes": ["The moments are spins alone, and a site's is that within a sphere whose radius is about 0.4 of its atom's shortest bond."], "caution": "Some of these results are doubtful; see the notes after them.", "values": {"magnetic_order": "antiferromagnetic", "kind_of_order_is_decided_in_this_method": true, "net_moment_μB_per_formula_unit": 0.0, "site_moments_μB": {"V": [1.28, -1.28], "Ni": [0.11, -0.11]}, "list_of_orders": [{"order": "the ground state's order (spins opposed in half of the V–V pairs at 2.91 Å, all at 3.13 Å and none at 6.41 Å)", "energy_meV_per_magnetic_atom": -63}, {"order": "spins opposed in half of the V–V pairs at 2.91 Å, all at 3.13 Å and all at 6.41 Å", "energy_meV_per_magnetic_atom": -60}, {"order": "spins opposed in all of the V–V pairs at 2.91 Å, all at 3.13 Å and all at 6.41 Å (1.0 μB on V)", "energy_meV_per_magnetic_atom": -14.8}, {"order": "spins opposed in none of the V–V pairs at 2.91 Å, all at 3.13 Å and all at 6.41 Å (0.7 μB on V)", "energy_meV_per_magnetic_atom": -3.2}, {"order": "parallel spins (0.6 μB on V)", "energy_meV_per_magnetic_atom": 0}]}, "structure": {"cell": {"a": 5.85, "b": 3.514, "c": 6.807}, "sites": [["V", "4c", 0.0273, 0.25, 0.1687], ["Ni", "4c", 0.1438, 0.25, 0.5649], ["P", "4c", 0.2654, 0.25, 0.8748]], "relaxed_in": "r²SCAN", "starting_structure": "a calculated one from the Materials Project"}, "ground_state": {"method": "r²SCAN", "program": "dft", "energy_above_hull_meV_per_atom": 0}, "notes_on_the_results": {"notes": ["By their coarse meshes of k-points, the list's energies can be several meV off.", "Spins are opposed in half of the V–V pairs at 2.91 Å and in all at 3.13 Å. Only some starts reach its moments, and DFT often gives such a metal moments that the real one lacks, so this one's may not be real.", "This is the lowest state found from 22 collinear starts. The list's distances and energies, per V, are from rougher runs with fewer k-points, on one structure close to the final one. With the two compared states relaxed and with the full k-points, this state lies 39 meV per V below the state without moments. The list leaves out further states, from −0.4 up."]}}